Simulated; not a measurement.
{"what": "the F 1s, Mo 3d and O 1s XPS lines at a defect", "defect": "a vacancy of S", "passivant": "2 F", "place": "1.5 Å into the monolayer MoS₂ from interface 1, monolayer MoS₂ under amorphous SiO₂", "stack": "amorphous SiO₂ on monolayer MoS₂", "model": "The clean cell has 183 atoms and is 12.7 × 11.0 Å in the plane. It repeats 6 Å of monolayer MoS₂ and 16 Å of amorphous SiO₂, with no vacuum. The periodic stack alternates unstrained monolayer MoS₂ with amorphous SiO₂, whose outermost O atoms are 14 Å apart, across van der Waals gaps. The oxide's faces have 2.9 hydroxyl groups per nm². The oxide was melted and quenched alone, between flat walls, on the learned potential NEP89, and then annealed on the learned potential PET-MAD, while a restraint kept the film from polarising along the normal. This one was chosen from 8 that r²SCAN+rVV10 relaxed, by their energies, gaps, built-in fields and odd coordinations. r²SCAN+rVV10 aged it by keeping whichever of 84 local disturbances lowered it, and relaxed its atoms and its period. It is one model of many possible local structures.", "method": "XPS binding energies by ΔSCF in VASP 6.6.1, with plane waves to 420 eV and PAW potentials, in the screened hybrid HSE06, the meta-GGA r²SCAN and the GGA PBEsol, each self-consistent. A binding energy is the total energy with one core electron taken from one atom, less the ground state's, with the atoms held. The valence electrons relax about the hole. The hole is spherical and has no spin, and the other core electrons are frozen, so there are no multiplets, spin–orbit splittings, satellites or widths. The structures were relaxed beforehand in our DFT code's HSE06 with D3(BJ). The runs have the one k-point (¼, ¼, ¼). The electron leaves the cell, and the hole's periodic images are removed by this study's own solution of Komsa and Pasquarello's model, with the layers' calculated optical permittivities. That leaves a lone hole at its nearest interface, with the thick layer on each side going on for ever, and with any layer of under 8.5 Å between them as it is. No layer has free carriers. That model has 1.6 Å of vacuum on each side of the monolayer, which best fitted the calculated potential about holes in such stacks. The defect has the lowest form that a search found near its site, from starts that were built by rule or proposed by learned potentials. It's named as it was built, and its bonds show what it became. Only a few of the added and near atoms have a hole. Most near ones were picked for a bond to an added atom or for the largest change of their potential in our DFT code, so they aren't typical. Each charge has the spin that a search for lower electronic states found in our DFT code, and keeps it with the hole. Of the charges that stayed at the defect, those given are up to three that HSE06 has lowest as the Fermi level crosses the gap of monolayer MoS₂, with the one at its top, and the neutral one of a bare O vacancy. None under −4 was tried, and those over +4 only for some impurities and added protons. The defect's own images are removed by that model too, with static permittivities, and its cell is lined up with the clean stack at the far atoms. The PAW files are F, H, Mo_sv, O, S_GW and Si_GW. VASP's warning from BRMIX comes once, as a charged cell's run starts from neutral atoms' densities, and is harmless there. Where mixing didn't settle, a run went on by direct minimisation, and any error from FEXCP is that first try's.", "known_errors": "Against measurements, this study's HSE06 values (r²SCAN's at metals) were off on average by 0.32 eV (28.4%) in 55 shifts of atoms at interfaces or defects (with the right sign in 50 of the 51 of 0.3 eV or more), 0.33 eV (12.1%) in 16 shifts between layers (with the right sign in 16 of the 16 of 0.3 eV or more) and 0.42 eV (42% of a typical shift of 1 eV) in 38 lines counted from another element's or from a metal's Fermi level. Our marks are 25% with nine right signs in ten for each of the first two groups, and 0.5 eV for the third. By those, the first misses. Without GeO₂'s values, whose miss led us to change Ge's PAW file, the first group was 0.29 eV (26.6%) off, and the first misses. 49 more measured values have no calculated one. A measured peak's assignment to a bonding is itself often inferred, and some were measured on another shell, as Ga's and Ge's 3d. Of the shifts in the first two groups, O's 12 were 0.50 eV (32.1%) off. As a test of the frozen core, HSE06's shifts between gas molecules were set against all-electron ΔSCF in PySCF: F 1s was, on average over 9 shifts, 0.05 eV (3%) off, mostly too large; Mo 3d was, in one shift, 0.33 eV (7%) too large; O 1s was, on average over 15 shifts, 0.02 eV (1%) off. In r²SCAN, a cell of twice the area moved six shifts in three clean stacks by up to 0.04 eV (4% of a shift of 1 eV), and a 4 × 4 mesh of k-points by up to 0.01. A shift between two layers includes this model's interface dipole. Its error can only be judged from the band offsets, which have the functional's own error too. In our DFT code's HSE06 its barrier for holes from MoS₂ into amorphous SiO₂, as a mean over its interfaces, is 1.17 eV (30%) under one laboratory's measurement. Over this study's defects the size checks average 0.02, 0.03 and 0.07 eV at charges 0, ±1 and ±2 (about 9, 3 and 6% of the initial-state changes), though far-reaching forms have none. At ±3 and ±4, where few have one, the correction for the defect's images averages 0.4 eV (25%). No higher charge has one, so those are the least sure. ", "notes": ["An unpaired electron splits the lines of the atoms that it lies on, and the values are of the mean.", "A hole and its periodic images can pull an empty level under the filled ones, and the lowest state then has electrons in that level, which sudden photoemission need not put there. Where that happened or was likely, or the run didn't settle, the value is instead that of the state which direct minimisation reaches from the ground state's orbitals, with no empty bands, of which VASP warns. That is so in PBEsol for F184 in charge 0.", "No value is given where the hole pulls an empty level under the filled ones, and draws electrons into it, which sudden photoemission need not do. That is so in PBEsol for F184 in charge −1."], "conventions": "A shift is positive where the binding energy is higher, and counts from a layer's mean line in the clean stack: Mo 3d from that of the monolayer MoS₂ and O 1s from that of the amorphous SiO₂. A mean line is that of the layer's regular inner atoms, with their mean initial state and the mean screening of up to three of them. A shift's initial-state part is that of the core's Kohn–Sham level in the ground state, and its final-state part is the rest, which comes from how the hole is screened. Each binding energy is calculated as a difference from the same line in a gas, and put on an absolute scale by the measured F 1s at 694.23 eV in HF (as given in Huang, J. Chem. Theory Comput., 20, 7990, 2024), Mo 3d₅/₂ at 233.9 eV in Mo(C₅H₅)₂H₂ (as given in Wiebelhaus, Inorg. Chem.) and O 1s at 539.9 eV in H₂O (as given in Huang, J. Chem. Theory Comput., 20, 7990, 2024). A shift uses no measured value. The valence edge of monolayer MoS₂ is the lone sheet's, at the layer's middle in the clean stack, in each functional's own bands, and a crystal's includes spin–orbit coupling. Its distance from this cell's last filled level is our DFT code's, with r²SCAN's for PBEsol. A measurement from the Fermi level is higher by that level's height over the edge. An IAO charge is an atom's charge in our DFT code's intrinsic atomic orbitals, in HSE06, without the hole. Atoms keep their numbers in the clean stack. A depth counts from the plane that divides two layers, which an interface's own atoms can lie on either side of. Interface 1 is monolayer MoS₂ under amorphous SiO₂. Interface 2 is monolayer MoS₂ over amorphous SiO₂. Added atoms follow the last. A change is an atom's binding energy with the defect, less its own in the clean stack. Places in Å count from the defect's centre, with z across the layers. In the model of the images the defect is three Gaussian charges of either sign, at that centre and 4 Å above and below it, which add up to its own and are fitted to the far atoms' levels.", "mean_lines_of_the_clean_stack": [{"line": "Mo 3d", "layer": "monolayer MoS₂", "inner_atoms": 16, "of_which_a_hole_counts_in_the_mean": 1, "shift_eV": "the zero", "Mo 3d₅/₂ binding energy from the valence edge of monolayer MoS₂, eV": {"HSE06": 228.38, "r²SCAN": 228.54, "PBEsol": 228.54}, "standard_deviation_of_their_initial_state_shifts_in_PBEsol_eV": 0.02, "slope_of_the_layer's_initial_state_shifts_along_z_in_PBEsol_eV_per_nm": -0.01, "part of the line that is screening by the other layers, in the continuum model, eV": 0.19}, {"line": "O 1s", "layer": "amorphous SiO₂", "inner_atoms": 69, "of_which_a_hole_counts_in_the_mean": 3, "shift_eV": "the zero", "O 1s binding energy from the valence edge of monolayer MoS₂, eV": {"HSE06": 531.35, "r²SCAN": 531.7, "PBEsol": 531.82}, "standard_deviation_of_their_initial_state_shifts_in_PBEsol_eV": 0.13, "slope_of_the_layer's_initial_state_shifts_along_z_in_PBEsol_eV_per_nm": 0.07, "part of the line that is screening by the other layers, in the continuum model, eV": -0.06}], "the_same_atoms_in_the_clean_stack": [{"atom": "Mo23", "place": "3.1 Å into the monolayer MoS₂ from interface 2", "bonds_angstrom": {"S25": 2.389, "S10": 2.39, "S24": 2.391, "S11": 2.391, "S14": 2.393, "S13": 2.394}, "iao_charge": 0.41, "Mo 3d shift, eV": {"HSE06": 0.02, "r²SCAN": 0.02, "PBEsol": 0.02}, "parts_of_PBEsol's_shift_eV": {"initial_state": 0.02, "final_state": 0.0}}, {"atom": "O93", "place": "1.6 Å into the amorphous SiO₂ from interface 1", "bonds_angstrom": {"H177": 0.959, "Si60": 1.634}, "bond_angles_degrees": [117], "iao_charge": -0.85, "O 1s shift, eV": {"HSE06": 0.53, "r²SCAN": 0.53, "PBEsol": 0.52}, "parts_of_PBEsol's_shift_eV": {"initial_state": 0.46, "final_state": 0.06}}], "with_the_defect": [{"charge": "0", "net_spin_moment_mu_B": 0, "Fermi levels at which our DFT code's HSE06 has it lowest of the charges that stayed at the defect, in eV over the valence edge of monolayer MoS₂ where that layer comes nearest, in a gap of 2.12 eV": [0.0, 1.47], "place": "0.8 Å into the monolayer MoS₂ from interface 1", "new_bonds_angstrom": {"Mo9–F184": 2.2, "Mo20–F184": 2.2, "Mo23–F184": 2.2, "H179–F185": 1.24}, "atoms_with_a_hole": [{"atom": "F184", "which": "added", "place": "1.8 Å into the monolayer MoS₂ from interface 1", "bonds_angstrom": {"Mo23": 2.197, "Mo20": 2.199, "Mo9": 2.203}, "bond_angles_degrees": [92, 92, 92], "iao_charge": -0.49, "F 1s binding energy from the valence edge of monolayer MoS₂, eV": {"HSE06": 684.65, "r²SCAN": 685.02, "PBEsol": 685.17}}, {"atom": "F185", "which": "added", "place": "1.1 Å into the amorphous SiO₂ from interface 1", "bonds_angstrom": {"H179": 1.241}, "iao_charge": -0.61, "F 1s binding energy from the valence edge of monolayer MoS₂, eV": {"HSE06": 681.31, "r²SCAN": 681.8, "PBEsol": 682.08}}, {"atom": "Mo23", "which": "bonded to the added F", "place": "3.0 Å into the monolayer MoS₂ from interface 1", "bonds_angstrom": {"F184": 2.197, "S25": 2.369, "S14": 2.371, "S24": 2.384, "S13": 2.384, "S11": 2.386}, "iao_charge": 0.54, "Mo 3d shift, eV": {"HSE06": 0.52, "r²SCAN": 0.49, "PBEsol": 0.48}, "parts_of_PBEsol's_shift_eV": {"initial_state": 0.53, "final_state": -0.05}, "change_eV": {"HSE06": 0.5, "r²SCAN": 0.47, "PBEsol": 0.46}, "parts_of_PBEsol's_change_eV": {"initial_state": 0.51, "final_state": -0.05}}, {"atom": "O93", "which": "6.2 Å from the defect's centre", "place": "1.5 Å into the amorphous SiO₂ from interface 1", "bonds_angstrom": {"H177": 0.985, "Si60": 1.596}, "bond_angles_degrees": [122], "iao_charge": -0.88, "O 1s shift, eV": {"HSE06": -1.42, "r²SCAN": -1.39, "PBEsol": -1.33}, "parts_of_PBEsol's_shift_eV": {"initial_state": -1.26, "final_state": -0.07}, "change_eV": {"HSE06": -1.95, "r²SCAN": -1.92, "PBEsol": -1.85}, "parts_of_PBEsol's_change_eV": {"initial_state": -1.72, "final_state": -0.13}}], "near_atoms_angstrom": {"S2": [-0.36, -1.49, -0.73], "F184": [1.23, 1.22, -1.07], "Mo9": [-2.3], "S4": [-1.91, 1.22, -0.77], "S7": [2.8, -1.49, -0.73], "O163": [-2.86, -0.08, 1.64], "H178": [-2.65, -1.08, 1.77], "Si75": [-2.25, 1.03, 2.59], "Mo20": [2.81, 0.31, -2.29], "F185": [-2.4, -2.44, 1.86], "S30": [-3.54, -1.54, -0.75], "Mo23": [1.23, 3.05, -2.29], "S13": [-0.35, 3.95, -0.74], "S11": [1.23, 1.22, -3.83], "S21": [4.38, 1.21, -0.73], "S15": [-1.95, -4.28, -0.73], "S24": [2.79, 3.94, -0.73], "H179": [-3.43, -3.09, 2.12], "O100": [-2.71, -1.81, 5.02], "O95": [-4.28, -3.76, 2.3], "O93": [-2.81, 5.04, 2.24], "H177": [-3.37, -5.14, 2.3]}, "PBEsol's initial-state changes of the near atoms' lines, with no hole, eV": {"S2 2p": 0.22, "Mo9 3d": 0.51, "S4 2p": 0.22, "S7 2p": 0.26, "O163 1s": -1.41, "Si75 2p": -0.9, "Mo20 3d": 0.53, "S30 2p": 0.12, "Mo23 3d": 0.51, "S13 2p": 0.18, "S11 2p": 0.24, "S21 2p": 0.26, "S15 2p": 0.06, "S24 2p": 0.23, "O100 1s": -0.5, "O95 1s": -1.08}}, {"charge": "−1", "net_spin_moment_mu_B": 1, "hirshfeld_spins_in_dft's_HSE06": {"Mo20": 0.79}, "Fermi levels at which our DFT code's HSE06 has it lowest of the charges that stayed at the defect, in eV over the valence edge of monolayer MoS₂ where that layer comes nearest, in a gap of 2.12 eV": [1.48, 2.12], "place": "0.7 Å into the monolayer MoS₂ from interface 1", "new_bonds_angstrom": {"Mo9–F184": 2.13, "Mo23–F184": 2.13, "H179–F185": 1.11}, "atoms_with_a_hole": [{"atom": "F184", "which": "added", "place": "1.8 Å into the monolayer MoS₂ from interface 1", "bonds_angstrom": {"Mo23": 2.128, "Mo9": 2.132}, "bond_angles_degrees": [94], "iao_charge": -0.52, "F 1s binding energy from the valence edge of monolayer MoS₂, eV": {"HSE06": 683.04, "r²SCAN": 683.47}}, {"atom": "F185", "which": "added", "place": "1.2 Å into the amorphous SiO₂ from interface 1", "bonds_angstrom": {"H179": 1.113}, "iao_charge": -0.58, "F 1s binding energy from the valence edge of monolayer MoS₂, eV": {"HSE06": 681.81, "r²SCAN": 682.28, "PBEsol": 682.5}}, {"atom": "Mo23", "which": "bonded to the added F", "place": "3.1 Å into the monolayer MoS₂ from interface 2", "bonds_angstrom": {"F184": 2.128, "S14": 2.371, "S25": 2.38, "S13": 2.382, "S24": 2.384, "S11": 2.391}, "iao_charge": 0.55, "Mo 3d shift, eV": {"HSE06": -0.09, "r²SCAN": -0.09, "PBEsol": -0.09}, "parts_of_PBEsol's_shift_eV": {"initial_state": -0.04, "final_state": -0.05}, "change_eV": {"HSE06": -0.11, "r²SCAN": -0.11, "PBEsol": -0.11}, "parts_of_PBEsol's_change_eV": {"initial_state": -0.06, "final_state": -0.05}}, {"atom": "O93", "which": "6.2 Å from the defect's centre", "place": "1.6 Å into the amorphous SiO₂ from interface 1", "bonds_angstrom": {"H177": 0.993, "Si60": 1.587}, "bond_angles_degrees": [123], "iao_charge": -0.88, "O 1s shift, eV": {"HSE06": -1.73, "r²SCAN": -1.7, "PBEsol": -1.65}, "parts_of_PBEsol's_shift_eV": {"initial_state": -1.6, "final_state": -0.05}, "change_eV": {"HSE06": -2.26, "r²SCAN": -2.23, "PBEsol": -2.17}, "parts_of_PBEsol's_change_eV": {"initial_state": -2.07, "final_state": -0.1}}], "near_atoms_angstrom": {"S2": [-0.19, -1.54, -0.86], "F184": [1.12, 1.32, -1.09], "S4": [-1.79, 1.18, -0.89], "Mo9": [-0.2, 0.28, -2.4], "O163": [-2.86, -0.1, 1.61], "H178": [-2.64, -1.07, 1.74], "S7": [2.97, -1.52, -0.91], "S30": [-3.39, -1.58, -0.88], "F185": [-2.34, -2.49, 1.93], "Mo20": [3.05, 0.2, -2.55], "S13": [-0.21, 3.91, -0.86], "Mo23": [1.36, 2.99, -2.39], "S11": [1.4, 1.16, -3.94], "S21": [4.52, 1.14, -0.91], "S15": [-1.8, -4.32, -0.86], "S24": [2.95, 3.87, -0.86], "H179": [-3.27, -3.08, 2.14], "O100": [-2.71, -1.85, 5.01], "O95": [-4.23, -3.78, 2.32], "O93": [-2.82, 5.02, 2.27], "H177": [-3.38, -5.15, 2.3]}, "PBEsol's initial-state changes of the near atoms' lines, with no hole, eV": {"S2 2p": -0.35, "S4 2p": -0.31, "Mo9 3d": -0.08, "O163 1s": -1.56, "S7 2p": -0.38, "S30 2p": -0.34, "Mo20 3d": -0.71, "S13 2p": -0.31, "Mo23 3d": -0.06, "S11 2p": -0.43, "S21 2p": -0.36, "S15 2p": -0.35, "S24 2p": -0.3, "O100 1s": -0.81, "O95 1s": -1.71, "O93 1s": -2.07}}], "agreement_of_the_functionals_on_the_changes": {"margin": 0.1, "all methods": {"on_each_atom's_sign": {"agree": 4, "disagree": 0}, "on_each_pair's_order": {"agree": 6, "disagree": 0}}, "r²SCAN against HSE06": {"on_each_atom's_sign": {"agree": 4, "disagree": 0}, "on_each_pair's_order": {"agree": 6, "disagree": 0}, "mean_difference": 0.0075, "mean_absolute_difference_as_percent_of_the_mean_size": 1.9, "mean_absolute_difference_in_changes_between_atoms_as_percent_of_their_mean_size": 2.1}, "PBEsol against HSE06": {"on_each_atom's_sign": {"agree": 4, "disagree": 0}, "on_each_pair's_order": {"agree": 6, "disagree": 0}, "mean_difference": 0.0375, "mean_absolute_difference_as_percent_of_the_mean_size": 4.8, "mean_absolute_difference_in_changes_between_atoms_as_percent_of_their_mean_size": 5.0}}, "median minutes for one hole on 32 CPUs, with each functional starting from the last one's orbitals": {"PBEsol": 2.7, "r²SCAN": 3.6, "HSE06": 18.5}, "run_times": ["single points of the ground state in VASP, in PBEsol, then r²SCAN, then HSE06, 3 runs (183 to 184 atoms): 2,381 to 3,459 s each on 32 vCPUs (AMD EPYC, Intel Xeon).", "single points with a core hole in VASP, in PBEsol, then r²SCAN, then HSE06, 14 runs (183 to 184 atoms): 778 to 3,438 s each on 32 vCPUs (AMD EPYC, Intel Xeon).", "single points with a core hole and no empty bands in VASP, from PBEsol's ground state, in PBEsol (184 atoms): 104 s on 32 vCPUs (AMD EPYC).", "single points with a core hole in VASP, in PBEsol, then r²SCAN (184 atoms): 526 s on 32 vCPUs (Intel Xeon)."]}